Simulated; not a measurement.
{"formula": "Sr2AlSnTe5", "space_group": "Cmc2_1", "property": "relaxed structure and formation energy", "method": {"name": "r²SCAN+rVV10", "program": "dft"}, "notes": ["A learned potential took the relaxation's first steps, and DFT finished it. No distortion of lower symmetry was looked for, except any that an order of spins or orbitals brings, so the crystal may be unstable against one.", "The values with spin–orbit coupling rest on a further run, with no atom moved. All the others leave it out.", "The hull is built from a list of measured and predicted phases of these elements, in the same method. Most of those were relaxed by a learned potential and then loosely by DFT, which in a few left the potential's cell as it was.", "The states at the Fermi level are averaged over about 0.1 eV.", "A label such as Sr1 counts that element's sites, in the structure's order.", "The formation energy is relative to fcc Sr (ferromagnetic in r²SCAN+rVV10, unlike the real metal; the moments lower that metal by about 8 meV per Sr atom), fcc Al, grey Sn and trigonal Te.", "Our list of phases has no other structure of this formula, so none was compared."], "structure": {"cell": {"a": 4.31, "b": 20.304, "c": 13.547}, "sites": [["Sr", "4a", 0, 0.1093, 0], ["Sr", "4a", 0, 0.1222, 0.3697], ["Al", "4a", 0, 0.4354, 0.2377], ["Sn", "4a", 0, 0.2192, 0.6507], ["Te", "4a", 0, 0.0457, 0.6262], ["Te", "4a", 0, 0.2771, 0.9964], ["Te", "4a", 0, 0.3137, 0.3106], ["Te", "4a", 0, 0.3594, 0.6812], ["Te", "4a", 0, 0.4996, 0.4018]], "relaxed_in": "r²SCAN+rVV10", "before_relaxation": {"source": "a calculated one from the Alexandria database", "space_group": "Cmc2_1", "cell": {"a": 4.361, "b": 20.586, "c": 13.604}, "sites": [["Sr", "4a", 0, 0.1094, 0], ["Sr", "4a", 0, 0.1207, 0.3688], ["Al", "4a", 0, 0.4346, 0.2353], ["Sn", "4a", 0, 0.2189, 0.6487], ["Te", "4a", 0, 0.0467, 0.6231], ["Te", "4a", 0, 0.2767, 0.9929], ["Te", "4a", 0, 0.3142, 0.3097], ["Te", "4a", 0, 0.3593, 0.6808], ["Te", "4a", 0, 0.4987, 0.4003]]}}, "values": {"formation_energy_eV_per_atom": -1.091, "energy_above_hull_meV_per_atom": 43, "cohesive_energy_eV_per_atom": 3.72, "band_gap_eV": 0.0, "states_at_fermi_level_per_eV_per_atom": 0.29, "unenhanced_sommerfeld_coefficient_mJ_per_K2_per_mol_of_atoms": 0.67, "density_g_per_cm3": 5.37, "volume_Å3_per_atom": 32.93, "magnetic_order": "none", "formation_energy_with_spin_orbit_eV_per_atom": -1.084, "band_gap_with_spin_orbit_eV": 0.0, "states_at_fermi_level_with_spin_orbit_per_eV_per_atom": 0.28, "dimensions_of_bonding": 3, "is_polar": true, "nearest_neighbours_Å": {"Al–Te": 2.58, "Sn–Te": 2.88, "Sr–Te": 3.32}, "neighbours": {"Sr1": "8 Te at 3.33 to 3.70 Å", "Sr2": "8 Te at 3.32 to 3.97 Å [1 more Te at 4.74 Å]", "Al": "4 Te (1 at 2.58 and 3 at 2.66 Å) [AlTe₄ tetrahedron, angles 99 to 115°]", "Sn": "6 Te (5 at 2.88 to 3.13 and 1 at 3.54 Å)", "Te1": "2 Al at 2.66 Å (108° apart), 1 Sn at 3.54 Å and 2 Sr at 3.58 and 3.81 Å", "Te2": "2 Sn at 3.00 Å (92° apart) and 3 Sr (1 at 3.41 and 2 at 3.43 Å)", "Te3": "1 Al at 2.66 Å, 2 Sn at 3.13 Å and 3 Sr (2 at 3.70 and 1 at 3.97 Å)", "Te4": "1 Sn at 2.88 Å and 4 Sr (2 at 3.33 and 2 at 3.36 Å)", "Te5": "1 Al at 2.58 Å and 4 Sr (2 at 3.32 and 2 at 3.36 Å)"}, "shortest_distances_of_other_pairs_Å": {"Al–Sn": 3.99}, "lowest_mixture_of_other_formulas": [{"formula": "SrAl2Te4", "space_group": "P4/nbm", "share_of_atoms": 0.389, "formation_energy_eV_per_atom": -1.0, "structure_is_by_analogy": true}, {"formula": "SrTe", "space_group": "Fm-3m", "share_of_atoms": 0.333, "formation_energy_eV_per_atom": -2.04, "structure_is_from": "the Materials Project"}, {"formula": "Sn3Te4", "space_group": "R-3m", "share_of_atoms": 0.259, "formation_energy_eV_per_atom": -0.252, "structure_is_from": "Alexandria"}, {"formula": "Te", "share_of_atoms": 0.018}], "energy_above_that_mixture_meV_per_atom": 43}, "notes_on_the_results": {"notes": ["Through its 8 Te, Sr1 shares faces with 3 Sr, edges with 3 Sr, 2 Al and 3 Sn, and corners with 4 Sr, 2 Al and 3 Sn. Through its 8 Te, Sr2 shares faces with 3 Sr and 1 Sn, edges with 3 Sr and 2 Sn, and corners with 4 Sr, 5 Al and 2 Sn. Through its 4 Te, Al shares edges with 2 Sr and 2 Sn, and corners with 7 Sr and 2 Al (Al–Te–Al 108°). Through its 6 Te, Sn shares a face with 1 Sr, edges with 5 Sr, 2 Al and 2 Sn, and corners with 5 Sr.", "No moments survive from a start with parallel spins.", "It has no gap, as the valence and conduction bands overlap, by at least 0.65 eV.", "With spin–orbit coupling it has no gap, as the valence and conduction bands overlap by at least 0.62 eV. Without it there is none, as they overlap by at least 0.65 eV. The two overlaps come from different k-points, so a change in them needn't all be the coupling's."], "on_the_method": {"known_error": "On compounds with a large volume per atom in our tests, it missed measured formation enthalpies by 0.06 eV per atom and volumes by 1.7% on average. Its competing phases and elements may have used any of our builds. Put on one zero, their energies agreed within 0.13 meV per atom in nine of ten, but about one magnetic run in fifty ended in another state."}}, "run_times": {"relaxation_and_ground_state": ["The learned potential PET-MAD, first guess at the structure, which DFT may not use (18 atoms): 11 s on 4 vCPUs (AMD EPYC).", "r²SCAN+rVV10 single point (18 atoms, 20 k-points, spin-polarised): 63 s on 4 vCPUs (Intel Xeon).", "r²SCAN+rVV10 single point, 3 runs (18 atoms): from 11 s (81 k-points, light settings) to 40 s (81 k-points, spin-polarised, light settings) on 16 vCPUs (Intel Xeon), summing to 83 s.", "r²SCAN+rVV10 relaxation (18 atoms, 81 k-points, 6 steps): 54 s on 16 vCPUs (Intel Xeon).", "r²SCAN+rVV10 single point with band energies, 3 runs (18 atoms, 80 k-points): from 20 s (bands at 27 k-points) to 52 s (bands at 98 k-points) on 16 vCPUs, summing to 1.8 min.", "r²SCAN+rVV10 single point with density of states (18 atoms, 60 k-points, 480-point k-mesh for the density of states): 25 s on 16 vCPUs (AMD EPYC).", "r²SCAN+rVV10+SOC single point with density of states (18 atoms, 60 k-points, 480-point k-mesh for the density of states): 2.6 min on 16 vCPUs (Intel Xeon).", "r²SCAN+rVV10+SOC single point with band energies (18 atoms, 60 k-points, bands at 12 k-points): 51 s on 16 vCPUs (AMD EPYC).", "Together these used 2.2 vCPU-hours."]}}